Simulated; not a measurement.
{"formula": "Cu4TiSe4", "space_group": "I-42m", "property": "Seebeck coefficient against doping and temperature", "of": {"carriers": "electrons"}, "method": {"name": "Boltzmann equation at a constant relaxation time, on r²SCAN's bands with spin–orbit coupling", "program": "The DFT code and BoltzTraP2 26.3.1", "known_error": "In our only tests with gaps over 1 eV in r²SCAN, on three oxides and TiCoSb, whose gaps reach 2.2 eV, it fell short of all 14 measured coefficients, typically by a third."}, "notes": ["BoltzTraP2 interpolated the bands from 167 k-points that symmetry leaves distinct, and misses further points near the edges by about 2 meV.", "Each mass is that of one parabolic band with as many electrons and the same conductivity or Seebeck coefficient. Those are of the electrons alone, and count the undoped crystal's own among them.", "The values without an axis are for grains of all orientations side by side.", "While one sign of carrier conducts, the coefficient depends on how the relaxation time changes with energy, and not on its length. The second set of values has scattering in proportion to the density of states, which in doped crystals missed measurements by more, nearly always falling short, and sometimes had the wrong sign.", "Doping only moves the Fermi level in the static crystal's bands, which is crude at 10²¹ per cm³. Phonon drag and polarons are left out, and whether the crystal can be so doped or so heated isn't calculated.", "The remaining notes are on the crystal's structure and ground state.", "r²SCAN puts Cu's and Ag's filled d levels too high, so such a compound's gap is typically 0.6 to 1.1 eV too narrow, and can close."], "caution": "Some of these results are doubtful; see the notes after them.", "structure": {"cell": {"a": 5.627, "c": 11.209}, "sites": [["Cu", "4c", 0, 0.5, 0], ["Cu", "4e", 0, 0, 0.2472], ["Ti", "2a", 0, 0, 0], ["Se", "8i", 0.2506, 0.2506, 0.375]], "relaxed_in": "r²SCAN", "starting_structure": "a calculated one, made by putting other elements into a structure from the Materials Project or the Crystallography Open Database and relaxing it with the learned potential PET-OMat"}, "values": {"net_doping_per_cm3": [1e+18, 1e+19, 1e+20, 1e+21], "seebeck_coefficient_microvolt_per_K": {"300 K": [-616, -419, -228, -77], "600 K": [-719, -521, -325, -152], "900 K": [-740, -588, -392, -207]}, "seebeck_coefficient_with_scattering_by_density_of_states_microvolt_per_K": {"300 K": [-546, -350, -166, -30], "600 K": [-649, -451, -255, -77], "900 K": [-685, -512, -315, -127]}, "seebeck_coefficient_by_axis_microvolt_per_K": {"a": {"300 K": [-612, -415, -224, -81], "600 K": [-721, -523, -327, -156], "900 K": [-734, -592, -396, -211]}, "c": {"300 K": [-622, -425, -234, -71], "600 K": [-717, -519, -322, -144], "900 K": [-749, -583, -387, -200]}}, "conductivity_over_relaxation_time_1e18_per_ohm_m_s": {"300 K": [0.021, 0.21, 2.0, 14], "600 K": [0.015, 0.15, 1.4, 11], "900 K": [0.011, 0.1, 1.0, 8.8]}, "conductivity_over_relaxation_time_by_axis_1e18_per_ohm_m_s": {"a": {"300 K": [0.019, 0.19, 1.8, 12], "600 K": [0.013, 0.13, 1.2, 10], "900 K": [0.0095, 0.09, 0.89, 7.8]}, "c": {"300 K": [0.027, 0.26, 2.5, 19], "600 K": [0.018, 0.18, 1.8, 14], "900 K": [0.013, 0.13, 1.2, 11]}}, "undoped_seebeck_coefficient_microvolt_per_K": {"900 K": 26}, "undoped_seebeck_coefficient_with_scattering_by_density_of_states_microvolt_per_K": {"900 K": -219}, "undoped_seebeck_coefficient_by_axis_microvolt_per_K": {"a": {"900 K": 120}, "c": {"900 K": -153}}, "undoped_conductivity_over_relaxation_time_1e18_per_ohm_m_s": {"900 K": 0.0032}, "undoped_conductivity_over_relaxation_time_by_axis_1e18_per_ohm_m_s": {"a": {"900 K": 0.0032}, "c": {"900 K": 0.0033}}, "undoped_carriers_of_each_sign_per_cm3": {"900 K": 1.6e+17}, "fermi_level_above_the_conduction_band_bottom_eV": {"300 K": [-0.12, -0.06, 0.0, 0.11], "600 K": [-0.31, -0.19, -0.07, 0.07], "900 K": [-0.53, -0.36, -0.18, 0.02]}, "conductivity_mass_in_electron_masses": {"300 K": [1.3, 1.3, 1.4, 2.0], "600 K": [1.9, 1.9, 2.0, 2.5], "900 K": [2.8, 2.8, 2.8, 3.2]}, "seebeck_mass_in_electron_masses": {"300 K": [2.6, 2.6, 2.6, 2.6], "600 K": [2.9, 2.9, 2.9, 3.1], "900 K": [3.2, 3.2, 3.3, 3.4]}, "highest_power_factor_over_relaxation_time_1e10_W_per_m_K2_s": {"300 K": 12, "600 K": 26, "900 K": 38}, "doping_at_that_power_factor_per_cm3": {"300 K": 2e+20, "600 K": 9e+20, "900 K": 1e+21}, "seebeck_coefficient_at_that_power_factor_microvolt_per_K": {"300 K": -161, "600 K": -156, "900 K": -207}, "gap_of_these_bands_eV": 1.39}, "ground_state": {"method": "r²SCAN", "program": "dft", "energy_above_hull_meV_per_atom": 0, "magnetic_order": "none"}, "notes_on_the_results": {"notes": ["The undoped crystal's own electrons and holes change the coefficient by 10 μV/K or more up to 10¹⁸ per cm³ at 900 K, and the second set's often at heavier doping and lower temperature too. Those values hang on the gap, and on giving electrons and holes the same relaxation time. r²SCAN usually makes a gap too narrow. HSE06 gives these bands a gap of 2.05 eV.", "The bands have a gap of 1.39 eV, against a gap of 1.42 eV without spin–orbit coupling.", "Within 0.3 eV of their bottom, the conduction bands have minima at a point near k = (0.18, 0.18, 1) (4 valleys), at the zone-boundary point k = (0, 0, 1) (one valley, 0.03 eV higher), at a point near k = (0.21, 0, 0.96) (4 valleys, 0.15 eV higher), at a point near k = (0.24, 0.24, 0) (4 valleys, in one spin–orbit branch, 0.23 eV higher) and further off at other points. Here k is in the reciprocal axes of the conventional cell. Valleys with a barrier of under 15 meV between them count as one. Where the coupling parts the spins, a valley that is named for a point may lie beside it.", "The undoped values hang on the gap, and the coefficient above all on the assumption that electrons and holes have the same relaxation time. At 900 K the two sets disagree even in its sign, so the bands alone don't settle it. At 300 and 600 K the gap is too wide for the sums to give them.", "The highest power factor is sought among the dopings of 10¹⁷ to 10²¹ per cm³ that give the coefficient the carriers' own sign, and leave the Fermi level within 0.5 eV of the gap. At 900 K it is still rising at one of those limits."]}, "run_times": {"this_property": ["r²SCAN+SOC single point with band energies, 3 runs (9 atoms, 75 k-points): from 13 s (bands at 17 k-points) to 48 s (bands at 160 k-points) on 16 vCPUs (AMD EPYC), summing to 90 s.", "BoltzTraP2, band interpolation and Boltzmann transport (9 atoms, 24 bands, 167 irreducible k-points): 11 s on 4 vCPUs (AMD EPYC).", "BoltzTraP2, band interpolation and search for valleys (9 atoms, 24 bands, 167 irreducible k-points): 3 s on 4 vCPUs (AMD EPYC).", "Together these used 25 vCPU-minutes."]}}